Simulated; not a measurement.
{"material": "amorphous Ti₂Y₂O₇ on Ge", "family": "amorphous insulators on silicon, germanium and other cubic channels", "design": {"channel": "Ge", "host": "Ti", "guest": "Y", "share": 0.5, "nitrogen": 0}, "what": "one periodic stack of amorphous Ti₂Y₂O₇ and Ge(001), with two interfaces", "formula": "Ti22Y22Ge88O93", "method": "A stack is periodic, with two abrupt interfaces on Ge(001), and has no native oxide, interlayer, hydrogen or fixed charge. The insulator has just enough extra anions to take the electrons of the faces' cut bonds. The insulator was melted and quenched between the faces by the learned potential PET-MAD, with every mass set to 25 u, under restraints that keep the channel whole, its back bonds free of anions, the anions apart and the film unpolarised. Then r²SCAN relaxed it for up to about eight steps at one k-point, with the channel's inner planes held, and lined up the two sides by the potentials at their atoms. The insulator's edges are medians over 6 cells of the glass alone, which PET-MAD quenched and r²SCAN relaxed. They are from PBE0 with 1/ε∞ of exact exchange, in one snapshot of PET-MAD's zero-point and 300 K vibrations. The channel's edges are HSE06's at r²SCAN's lattice, with the valence edge raised as spin–orbit coupling raises r²SCAN's. The code is our DFT code, but for the channel's lattice and spin–orbit shift and the glass's ε∞, which are VASP's.", "check_against_measurements": {"summary": "This method failed its check, against internal photoemission from one group on 12 channels and photoemission from seven groups on silicon. Between channels, a change in the insulator's conduction edge over the channel's valence edge was 0.68 eV off (root mean square), where 0.5 was allowed and predicting no change gives 0.70. A change of insulator was 0.69 eV off for electrons, against 0.64, and 0.87 for holes, against 0.92. Without silica, both were about twice as far off as predicting no change. Against internal photoemission, the conduction edges of insulators other than silica lay 0.5 eV too low on silicon, on average, and 0.5 eV too high on germanium. Barriers for holes were 0.7 eV too high on average, and Al₂O₃'s and HfO₂'s on silicon 0.9 to 2.3 eV too high. Nine of the alloy channels weren't compared, SiGe among them. The channel's gap, which the barrier for electrons subtracts, is unchecked, as are the density, the permittivity and the bonds.", "properties": {}}, "caveats": ["The potential feels no long-range field, and it sets where the ions near the interface end up, and so the interface's dipole. Melting eight pairs again in r²SCAN moved their mean barriers by up to 0.7 eV, and the standard errors leave that out.", "A stack has a gap if r²SCAN gives it over 0.3 eV at its one k-point. The others are averaged in, and the mean is unsound if they are the majority.", "By our own rule, a cell is partly crystallised if its cations' strongest Bragg peak is over half a perfect crystal's. Glassy ones have 0.15 to 0.4 of it, and some lie between.", "The hybrid's gaps of these glasses can miss those of real films by about 2 eV either way. Silica's is 9.9 eV against a measured 8.9 (Afanas'ev and Stesmans, 2000)."], "this_stack": {"electron_barrier_ev": 2.015, "hole_barrier_ev": 2.588, "r2scan_gap_at_one_k_point_ev": 0.899}, "mean_of_all_stacks": {"electron_barrier_ev": 1.847, "hole_barrier_ev": 2.757, "percent_with_a_gap": 100.0}, "partly_crystallised": false, "strongest_bragg_peak_of_the_cations": 0.191, "mean_atom_of_the_channel_faces": {"bonds_to_insulator_anions": 2.062, "bonds_to_insulator_cations": 0.062, "bonds_along_the_face": 0.0, "share_with_under_four_bonds": 0.0}, "largest_force_left_ev_angstrom": 0.264, "quench_ps": 13.8, "structure_from_learned_potential": {"lattice_angstrom": [[11.361, 0.0, 0.0], [0.0, 11.361, 0.0], [0.0, 0.0, 30.961]], "sites_fractional": [["Ge", 0.0085, 0.9864, 0.4711], ["Ge", 0.2909, 0.2979, 0.4587], ["Ge", 0.0188, 0.5336, 0.4612], ["Ge", 0.264, 0.7384, 0.4547], ["Ge", 0.5175, 0.0163, 0.4576], ["Ge", 0.7245, 0.2232, 0.4558], ["Ge", 0.5025, 0.5024, 0.4482], ["Ge", 0.6956, 0.7223, 0.465], ["Ge", 0.1242, 0.3808, 0.4163], ["Ge", 0.3796, 0.1347, 0.4146], ["Ge", 0.1326, 0.8825, 0.4173], ["Ge", 0.3794, 0.6241, 0.4041], ["Ge", 0.6317, 0.3702, 0.4091], ["Ge", 0.883, 0.1126, 0.4193], ["Ge", 0.6255, 0.8755, 0.4129], ["Ge", 0.8639, 0.6335, 0.4183], ["Ge", 0.9993, 0.2469, 0.3714], ["Ge", 0.2527, 0.0056, 0.3693], ["Ge", 0.0003, 0.7552, 0.3708], ["Ge", 0.2444, 0.4975, 0.3655], ["Ge", 0.5003, 0.2515, 0.3655], ["Ge", 0.7564, 0.9993, 0.3688], ["Ge", 0.5049, 0.7554, 0.3648], ["Ge", 0.7555, 0.5033, 0.3678], ["Ge", 0.125, 0.125, 0.3211], ["Ge", 0.375, 0.375, 0.3211], ["Ge", 0.125, 0.625, 0.3211], ["Ge", 0.375, 0.875, 0.3211], ["Ge", 0.625, 0.125, 0.3211], ["Ge", 0.875, 0.375, 0.3211], ["Ge", 0.625, 0.625, 0.3211], ["Ge", 0.875, 0.875, 0.3211], ["Ge", 0.0, 0.0, 0.2752], ["Ge", 0.25, 0.25, 0.2752], ["Ge", 0.0, 0.5, 0.2752], ["Ge", 0.25, 0.75, 0.2752], ["Ge", 0.5, 0.0, 0.2752], ["Ge", 0.75, 0.25, 0.2752], ["Ge", 0.5, 0.5, 0.2752], ["Ge", 0.75, 0.75, 0.2752], ["Ge", 0.125, 0.375, 0.2293], ["Ge", 0.375, 0.125, 0.2293], ["Ge", 0.125, 0.875, 0.2293], ["Ge", 0.375, 0.625, 0.2293], ["Ge", 0.625, 0.375, 0.2293], ["Ge", 0.875, 0.125, 0.2293], ["Ge", 0.625, 0.875, 0.2293], ["Ge", 0.875, 0.625, 0.2293], ["Ge", 0.0, 0.25, 0.1835], ["Ge", 0.25, 0.0, 0.1835], ["Ge", 0.0, 0.75, 0.1835], ["Ge", 0.25, 0.5, 0.1835], ["Ge", 0.5, 0.25, 0.1835], ["Ge", 0.75, 0.0, 0.1835], ["Ge", 0.5, 0.75, 0.1835], ["Ge", 0.75, 0.5, 0.1835], ["Ge", 0.125, 0.125, 0.1376], ["Ge", 0.375, 0.375, 0.1376], ["Ge", 0.125, 0.625, 0.1376], ["Ge", 0.375, 0.875, 0.1376], ["Ge", 0.625, 0.125, 0.1376], ["Ge", 0.875, 0.375, 0.1376], ["Ge", 0.625, 0.625, 0.1376], ["Ge", 0.875, 0.875, 0.1376], ["Ge", 0.9972, 0.0027, 0.0889], ["Ge", 0.2507, 0.2541, 0.0936], ["Ge", 0.9969, 0.5064, 0.0881], ["Ge", 0.2444, 0.7546, 0.0892], ["Ge", 0.5053, 0.9974, 0.0894], ["Ge", 0.7525, 0.2515, 0.0882], ["Ge", 0.4985, 0.5023, 0.0936], ["Ge", 0.7544, 0.7482, 0.0886], ["Ge", 0.1317, 0.3797, 0.0465], ["Ge", 0.388, 0.1433, 0.0495], ["Ge", 0.117, 0.8769, 0.0405], ["Ge", 0.3726, 0.6226, 0.0477], ["Ge", 0.6368, 0.399, 0.0477], ["Ge", 0.8802, 0.1297, 0.0384], ["Ge", 0.6306, 0.8701, 0.0406], ["Ge", 0.8788, 0.6332, 0.0363], ["Ge", 0.0344, 0.2489, 0.9952], ["Ge", 0.2438, 0.032, 0.0098], ["Ge", 0.9878, 0.7776, 0.9809], ["Ge", 0.2698, 0.486, 0.9988], ["Ge", 0.4961, 0.2929, 0.0039], ["Ge", 0.7711, 0.9803, 0.9924], ["Ge", 0.5113, 0.7175, 0.9993], ["Ge", 0.7374, 0.5172, 0.9877], ["Ti", 0.4937, 0.1532, 0.8443], ["Y", 0.6687, 0.2139, 0.6486], ["O", 0.636, 0.8078, 0.9153], ["O", 0.5067, 0.3506, 0.6474], ["O", 0.0983, 0.2359, 0.6985], ["O", 0.2727, 0.3205, 0.9098], ["Y", 0.7587, 0.9359, 0.8803], ["Ti", 0.5815, 0.9461, 0.6552], ["O", 0.5596, 0.0641, 0.7071], ["Ti", 0.9002, 0.4429, 0.9246], ["Ti", 0.5685, 0.6662, 0.9049], ["O", 0.8973, 0.1987, 0.6485], ["Y", 0.7582, 0.4397, 0.7249], ["Ti", 0.7356, 0.3331, 0.5566], ["O", 0.7387, 0.3913, 0.638], ["O", 0.7888, 0.3706, 0.9668], ["O", 0.9042, 0.8577, 0.5999], ["O", 0.0886, 0.0777, 0.507], ["O", 0.8019, 0.0466, 0.757], ["Y", 0.2121, 0.9589, 0.8212], ["O", 0.7266, 0.2469, 0.7181], ["O", 0.1044, 0.0572, 0.8704], ["Y", 0.567, 0.4502, 0.8278], ["Y", 0.8638, 0.0431, 0.6044], ["Ti", 0.1736, 0.6203, 0.5329], ["O", 0.4625, 0.9328, 0.4995], ["O", 0.1099, 0.2173, 0.5877], ["O", 0.6184, 0.1242, 0.4782], ["Ti", 0.0057, 0.6974, 0.867], ["O", 0.7012, 0.7662, 0.5197], ["Y", 0.7877, 0.6998, 0.7994], ["Y", 0.2419, 0.1135, 0.9132], ["O", 0.604, 0.6084, 0.9706], ["Y", 0.6097, 0.5423, 0.6276], ["O", 0.4297, 0.7517, 0.9517], ["O", 0.096, 0.727, 0.5652], ["O", 0.4262, 0.1491, 0.9038], ["O", 0.3835, 0.3871, 0.9808], ["O", 0.0229, 0.7807, 0.6728], ["Ti", 0.4453, 0.3356, 0.9055], ["O", 0.6539, 0.8406, 0.8219], ["Y", 0.8966, 0.7353, 0.5473], ["O", 0.3286, 0.9928, 0.9651], ["O", 0.2737, 0.7579, 0.6392], ["O", 0.3986, 0.8413, 0.7921], ["O", 0.8689, 0.4111, 0.5693], ["Ti", 0.3315, 0.8424, 0.7386], ["Ti", 0.0376, 0.7579, 0.7297], ["O", 0.4578, 0.8885, 0.6017], ["O", 0.9677, 0.6185, 0.8173], ["Y", 0.2465, 0.2645, 0.8019], ["O", 0.4068, 0.3243, 0.8397], ["Ti", 0.4889, 0.6096, 0.7377], ["O", 0.4351, 0.8811, 0.6902], ["O", 0.2565, 0.5072, 0.556], ["O", 0.3434, 0.1034, 0.8257], ["Ti", 0.4249, 0.7466, 0.6405], ["O", 0.235, 0.9956, 0.5756], ["O", 0.1681, 0.8352, 0.7576], ["Y", 0.9299, 0.4244, 0.8166], ["O", 0.3084, 0.08, 0.6555], ["O", 0.6037, 0.6998, 0.7595], ["O", 0.0862, 0.3125, 0.8543], ["O", 0.1453, 0.1378, 0.9795], ["O", 0.7382, 0.1863, 0.5802], ["Y", 0.1093, 0.4386, 0.7081], ["O", 0.8142, 0.6303, 0.6015], ["O", 0.3019, 0.9194, 0.8862], ["O", 0.9311, 0.8799, 0.4991], ["O", 0.5571, 0.2743, 0.9524], ["Ti", 0.5259, 0.7512, 0.8164], ["O", 0.593, 0.2858, 0.8713], ["O", 0.0232, 0.3355, 0.9468], ["O", 0.5375, 0.4503, 0.7352], ["Ti", 0.1674, 0.4413, 0.8983], ["O", 0.2155, 0.5402, 0.949], ["Y", 0.4939, 0.7782, 0.539], ["O", 0.3363, 0.6809, 0.7337], ["O", 0.3778, 0.2371, 0.7271], ["O", 0.8202, 0.5786, 0.9419], ["Ti", 0.996, 0.1667, 0.847], ["O", 0.8917, 0.2363, 0.8081], ["Y", 0.726, 0.2259, 0.9149], ["Y", 0.9432, 0.1851, 0.7441], ["Ti", 0.1924, 0.1395, 0.5487], ["Ti", 0.0538, 0.1872, 0.6453], ["O", 0.6984, 0.0398, 0.947], ["Ti", 0.8699, 0.4841, 0.6225], ["Y", 0.8196, 0.7613, 0.6622], ["O", 0.8827, 0.7946, 0.8588], ["O", 0.489, 0.6193, 0.6761], ["Y", 0.2305, 0.608, 0.7934], ["O", 0.3003, 0.0123, 0.7451], ["O", 0.9377, 0.3867, 0.7435], ["O", 0.879, 0.7637, 0.7402], ["O", 0.4082, 0.4038, 0.4805], ["O", 0.3606, 0.1819, 0.5716], ["O", 0.8646, 0.1076, 0.88], ["O", 0.0637, 0.7506, 0.9315], ["Ti", 0.3794, 0.0482, 0.604], ["O", 0.0918, 0.6146, 0.738], ["O", 0.2957, 0.4432, 0.6841], ["Y", 0.3942, 0.3718, 0.5568], ["O", 0.5817, 0.1761, 0.7934], ["O", 0.439, 0.5878, 0.7984], ["O", 0.0066, 0.5642, 0.5171], ["O", 0.5325, 0.0844, 0.624], ["O", 0.2375, 0.5433, 0.8645], ["O", 0.3078, 0.7241, 0.5104], ["Y", 0.1182, 0.8577, 0.6169], ["Y", 0.4756, 0.9452, 0.9172], ["O", 0.477, 0.6541, 0.5924], ["O", 0.7512, 0.4961, 0.7925], ["O", 0.4971, 0.4882, 0.8986], ["O", 0.5882, 0.0321, 0.8666], ["O", 0.1952, 0.4296, 0.7753], ["O", 0.5701, 0.6214, 0.4788], ["O", 0.0432, 0.0303, 0.637], ["O", 0.6289, 0.7956, 0.6469], ["O", 0.7643, 0.5823, 0.6791], ["O", 0.4467, 0.736, 0.8711], ["O", 0.5889, 0.4103, 0.5635], ["O", 0.6367, 0.6301, 0.8523], ["O", 0.2486, 0.2682, 0.5117], ["O", 0.1469, 0.7577, 0.8467], ["Ti", 0.4242, 0.3728, 0.6966], ["O", 0.088, 0.1272, 0.793], ["Y", 0.2644, 0.7312, 0.9064], ["O", 0.1581, 0.6192, 0.4655], ["Ti", 0.6697, 0.1206, 0.7496], ["O", 0.0046, 0.466, 0.6489], ["O", 0.0143, 0.53, 0.8927], ["O", 0.7351, 0.0014, 0.6534], ["Ti", 0.3878, 0.0858, 0.7073], ["O", 0.8302, 0.3754, 0.8802], ["O", 0.876, 0.8844, 0.9649], ["O", 0.7665, 0.3127, 0.4986]]}, "structure_after_r2scan": {"lattice_angstrom": [[11.361, 0.0, 0.0], [0.0, 11.361, 0.0], [0.0, 0.0, 30.961]], "sites_fractional": [["Ge", 0.0023, 0.9701, 0.4696], ["Ge", 0.2848, 0.2815, 0.4557], ["Ge", 0.0238, 0.5303, 0.4594], ["Ge", 0.267, 0.7317, 0.4545], ["Ge", 0.521, 0.0093, 0.4607], ["Ge", 0.7245, 0.2223, 0.4583], ["Ge", 0.5008, 0.4945, 0.4472], ["Ge", 0.6974, 0.7117, 0.467], ["Ge", 0.1233, 0.3763, 0.4154], ["Ge", 0.3835, 0.125, 0.4145], ["Ge", 0.1374, 0.8794, 0.4176], ["Ge", 0.3814, 0.6209, 0.4036], ["Ge", 0.6339, 0.3649, 0.4094], ["Ge", 0.8801, 0.108, 0.421], ["Ge", 0.6264, 0.8687, 0.4153], ["Ge", 0.8651, 0.6294, 0.4194], ["Ge", 0.9965, 0.2429, 0.3707], ["Ge", 0.2532, 0.0033, 0.3681], ["Ge", 0.0007, 0.7538, 0.371], ["Ge", 0.2436, 0.4963, 0.3652], ["Ge", 0.5, 0.2489, 0.3655], ["Ge", 0.7537, 0.9964, 0.3692], ["Ge", 0.5057, 0.7548, 0.3647], ["Ge", 0.7548, 0.5017, 0.3675], ["Ge", 0.125, 0.125, 0.3211], ["Ge", 0.375, 0.375, 0.3211], ["Ge", 0.125, 0.625, 0.3211], ["Ge", 0.375, 0.875, 0.3211], ["Ge", 0.625, 0.125, 0.3211], ["Ge", 0.875, 0.375, 0.3211], ["Ge", 0.625, 0.625, 0.3211], ["Ge", 0.875, 0.875, 0.3211], ["Ge", 0.0, 0.0, 0.2752], ["Ge", 0.25, 0.25, 0.2752], ["Ge", 0.0, 0.5, 0.2752], ["Ge", 0.25, 0.75, 0.2752], ["Ge", 0.5, 0.0, 0.2752], ["Ge", 0.75, 0.25, 0.2752], ["Ge", 0.5, 0.5, 0.2752], ["Ge", 0.75, 0.75, 0.2752], ["Ge", 0.125, 0.375, 0.2293], ["Ge", 0.375, 0.125, 0.2293], ["Ge", 0.125, 0.875, 0.2293], ["Ge", 0.375, 0.625, 0.2293], ["Ge", 0.625, 0.375, 0.2293], ["Ge", 0.875, 0.125, 0.2293], ["Ge", 0.625, 0.875, 0.2293], ["Ge", 0.875, 0.625, 0.2293], ["Ge", 0.0, 0.25, 0.1835], ["Ge", 0.25, 0.0, 0.1835], ["Ge", 0.0, 0.75, 0.1835], ["Ge", 0.25, 0.5, 0.1835], ["Ge", 0.5, 0.25, 0.1835], ["Ge", 0.75, 0.0, 0.1835], ["Ge", 0.5, 0.75, 0.1835], ["Ge", 0.75, 0.5, 0.1835], ["Ge", 0.125, 0.125, 0.1376], ["Ge", 0.375, 0.375, 0.1376], ["Ge", 0.125, 0.625, 0.1376], ["Ge", 0.375, 0.875, 0.1376], ["Ge", 0.625, 0.125, 0.1376], ["Ge", 0.875, 0.375, 0.1376], ["Ge", 0.625, 0.625, 0.1376], ["Ge", 0.875, 0.875, 0.1376], ["Ge", 0.9948, 0.0029, 0.089], ["Ge", 0.2504, 0.2529, 0.0947], ["Ge", 0.9928, 0.5064, 0.0888], ["Ge", 0.2409, 0.7569, 0.091], ["Ge", 0.5027, 0.9972, 0.0903], ["Ge", 0.7512, 0.2507, 0.0892], ["Ge", 0.4969, 0.5014, 0.0944], ["Ge", 0.7531, 0.7459, 0.0884], ["Ge", 0.124, 0.3743, 0.0494], ["Ge", 0.3813, 0.1377, 0.0495], ["Ge", 0.1142, 0.8762, 0.0408], ["Ge", 0.3628, 0.6195, 0.0513], ["Ge", 0.6262, 0.3877, 0.0483], ["Ge", 0.8726, 0.1268, 0.0383], ["Ge", 0.6219, 0.8643, 0.0418], ["Ge", 0.8697, 0.624, 0.0344], ["Ge", 0.026, 0.247, 0.9976], ["Ge", 0.2328, 0.0346, 0.0094], ["Ge", 0.9831, 0.7726, 0.9844], ["Ge", 0.2614, 0.4804, 0.0038], ["Ge", 0.4866, 0.2843, 0.004], ["Ge", 0.7632, 0.9717, 0.9948], ["Ge", 0.4939, 0.7154, 0.0027], ["Ge", 0.7168, 0.506, 0.9894], ["Ti", 0.4863, 0.1251, 0.8449], ["Y", 0.6797, 0.1977, 0.647], ["O", 0.6284, 0.7842, 0.9201], ["O", 0.5131, 0.3302, 0.6594], ["O", 0.1143, 0.2168, 0.7065], ["O", 0.2669, 0.3076, 0.9143], ["Y", 0.7452, 0.9131, 0.8839], ["Ti", 0.5957, 0.9422, 0.6463], ["O", 0.5691, 0.0322, 0.6999], ["Ti", 0.8734, 0.4333, 0.925], ["Ti", 0.5847, 0.6345, 0.9084], ["O", 0.9069, 0.1732, 0.6585], ["Y", 0.7539, 0.4187, 0.7278], ["Ti", 0.7352, 0.3362, 0.5602], ["O", 0.7373, 0.374, 0.6319], ["O", 0.7786, 0.3583, 0.9692], ["O", 0.9446, 0.873, 0.5867], ["O", 0.0666, 0.0545, 0.5127], ["O", 0.8011, 0.0216, 0.7521], ["Y", 0.1989, 0.9323, 0.8268], ["O", 0.7111, 0.2285, 0.7197], ["O", 0.0869, 0.0282, 0.8738], ["Y", 0.5668, 0.4276, 0.8277], ["Y", 0.8981, 0.049, 0.597], ["Ti", 0.1804, 0.6051, 0.5319], ["O", 0.4749, 0.9283, 0.5052], ["O", 0.0797, 0.1764, 0.5905], ["O", 0.6161, 0.1241, 0.4799], ["Ti", 0.9985, 0.6785, 0.8708], ["O", 0.7055, 0.7481, 0.5225], ["Y", 0.7783, 0.6728, 0.8047], ["Y", 0.2314, 0.1063, 0.9103], ["O", 0.5755, 0.5977, 0.9757], ["Y", 0.5828, 0.4994, 0.6322], ["O", 0.4, 0.7636, 0.9611], ["O", 0.1094, 0.7059, 0.5667], ["O", 0.4197, 0.1341, 0.9038], ["O", 0.3745, 0.3834, 0.9876], ["O", 0.0142, 0.7663, 0.677], ["Ti", 0.4334, 0.3139, 0.9007], ["O", 0.6413, 0.8141, 0.8258], ["Y", 0.9089, 0.7241, 0.5471], ["O", 0.3173, 0.003, 0.9643], ["O", 0.2839, 0.7435, 0.6404], ["O", 0.3814, 0.8146, 0.8001], ["O", 0.8485, 0.4466, 0.5682], ["Ti", 0.312, 0.8165, 0.7467], ["Ti", 0.0265, 0.7338, 0.7335], ["O", 0.4682, 0.881, 0.6058], ["O", 0.9664, 0.598, 0.8204], ["Y", 0.2454, 0.2207, 0.7882], ["O", 0.3999, 0.3006, 0.8383], ["Ti", 0.4657, 0.5787, 0.7437], ["O", 0.4116, 0.8619, 0.7009], ["O", 0.2629, 0.4899, 0.5555], ["O", 0.3232, 0.0855, 0.8313], ["Ti", 0.4348, 0.733, 0.6463], ["O", 0.2365, 0.9809, 0.5757], ["O", 0.1464, 0.8164, 0.7631], ["Y", 0.9417, 0.3988, 0.8163], ["O", 0.315, 0.0562, 0.6585], ["O", 0.5837, 0.6667, 0.7649], ["O", 0.0627, 0.2831, 0.8679], ["O", 0.1328, 0.1372, 0.9793], ["O", 0.7637, 0.1871, 0.5803], ["Y", 0.1004, 0.4169, 0.7124], ["O", 0.8579, 0.65, 0.6113], ["O", 0.2944, 0.8955, 0.8894], ["O", 0.9304, 0.8467, 0.4898], ["O", 0.5446, 0.2638, 0.9522], ["Ti", 0.5124, 0.724, 0.8221], ["O", 0.5895, 0.2552, 0.8668], ["O", 0.0107, 0.3415, 0.9518], ["O", 0.5421, 0.4223, 0.7465], ["Ti", 0.1485, 0.4178, 0.906], ["O", 0.2063, 0.528, 0.9533], ["Y", 0.4975, 0.7643, 0.5408], ["O", 0.3169, 0.6568, 0.7406], ["O", 0.3918, 0.1916, 0.7336], ["O", 0.7586, 0.5575, 0.9343], ["Ti", 0.9842, 0.1439, 0.8519], ["O", 0.8877, 0.2139, 0.8096], ["Y", 0.7129, 0.2075, 0.9164], ["Y", 0.9421, 0.1595, 0.7467], ["Ti", 0.1805, 0.1181, 0.5506], ["Ti", 0.0638, 0.1609, 0.6538], ["O", 0.6877, 0.0243, 0.9489], ["Ti", 0.8641, 0.4892, 0.6264], ["Y", 0.8078, 0.7424, 0.6709], ["O", 0.871, 0.7715, 0.8623], ["O", 0.4788, 0.5988, 0.6819], ["Y", 0.2115, 0.5728, 0.8001], ["O", 0.287, 0.9912, 0.7505], ["O", 0.9305, 0.361, 0.743], ["O", 0.8654, 0.7294, 0.7427], ["O", 0.4009, 0.3904, 0.4767], ["O", 0.3327, 0.1814, 0.5794], ["O", 0.8495, 0.0878, 0.8826], ["O", 0.0555, 0.7394, 0.9352], ["Ti", 0.3799, 0.0428, 0.6051], ["O", 0.0851, 0.591, 0.7405], ["O", 0.3092, 0.4174, 0.7148], ["Y", 0.3877, 0.3488, 0.5496], ["O", 0.5683, 0.116, 0.7914], ["O", 0.4196, 0.5585, 0.8042], ["O", 0.0168, 0.5507, 0.516], ["O", 0.5327, 0.0883, 0.6177], ["O", 0.2148, 0.5177, 0.8701], ["O", 0.3147, 0.713, 0.51], ["Y", 0.1197, 0.8372, 0.6202], ["Y", 0.4611, 0.9281, 0.9219], ["O", 0.4909, 0.6469, 0.5978], ["O", 0.7561, 0.4738, 0.7942], ["O", 0.4995, 0.4609, 0.8983], ["O", 0.5754, 0.0061, 0.87], ["O", 0.1452, 0.3938, 0.7871], ["O", 0.5684, 0.6111, 0.4797], ["O", 0.0596, 0.0067, 0.6495], ["O", 0.6204, 0.7891, 0.6594], ["O", 0.7527, 0.5551, 0.6759], ["O", 0.4483, 0.7023, 0.8787], ["O", 0.5744, 0.387, 0.5674], ["O", 0.6364, 0.6028, 0.8528], ["O", 0.2491, 0.2351, 0.5084], ["O", 0.1413, 0.7353, 0.851], ["Ti", 0.4379, 0.3334, 0.711], ["O", 0.0841, 0.1073, 0.7957], ["Y", 0.2596, 0.7081, 0.9107], ["O", 0.1632, 0.6125, 0.4644], ["Ti", 0.6645, 0.0907, 0.7465], ["O", 0.9942, 0.4438, 0.6527], ["O", 0.9955, 0.522, 0.8993], ["O", 0.7436, 0.9866, 0.637], ["Ti", 0.3889, 0.0337, 0.7101], ["O", 0.8201, 0.3547, 0.8811], ["O", 0.8687, 0.8758, 0.9683], ["O", 0.76, 0.313, 0.5018]]}, "definitions": "The barrier for holes is the channel's valence edge less the insulator's, and that for electrons is the insulator's conduction edge less the channel's. By our own rule, the glass's valence edge passes over one filled level for every 20 anions, which in oxides usually puts it 0.2 to 0.7 eV under the highest, and with nitrogen can put it further. Its conduction edge passes over up to as many empty levels that are spread over fewer than ten atoms.", "run_times": ["r²SCAN and HSE06 on the channel's crystal in our DFT code (8 atoms): 44 s on 16 vCPUs (Intel Xeon).", "melt, quench and vibrations of the glass with PET-MAD, 6 runs (99 atoms): 2,020 to 2,360 s each on 4 vCPUs (AMD EPYC).", "r²SCAN relaxation of the glass in our DFT code, 6 runs (99 atoms): 101 to 805 s each on 16 vCPUs (AMD EPYC, Intel Xeon).", "levels of the glass in our DFT code, once with HSE06 and twice with dielectric-dependent PBE0, 6 runs (99 atoms): 215 to 1,195 s each on 16 vCPUs (AMD EPYC, Intel Xeon).", "melt and quench of the insulator on the channel with PET-MAD, 10 runs (225 atoms): 624 to 1,137 s each on 16 vCPUs (AMD EPYC, Intel Xeon).", "r²SCAN relaxation of the stack in our DFT code, 10 runs (225 atoms): 252 to 705 s each on 16 vCPUs (AMD EPYC, Intel Xeon)."]}